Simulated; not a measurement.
{"formula": "GaTaSe2", "space_group": "P-6m2", "property": "orbital make-up of the electronic states", "method": {"name": "r²SCAN, with Löwdin's projections of the states", "program": "our DFT code", "known_error": "In our tests on 61 crystals, our DFT code and VASP agreed within 0.05 eV on a centre and 1 point on a share nine times in ten, but another choice of orbitals often changes a share by 10 to 60% of itself, and typically moves a centre by 0.1 eV, or by 0.3 for an early metal's d and 0.7 for a metal's p."}, "notes": ["Our DFT code projects the states on free atoms' orbitals, made orthogonal by Löwdin's method, and our own script averages over energy, so counts and shares are approximate.", "A shell's centre is the mean energy of the middle 80% of its filled states, over all its element's atoms, and its marks are the means around their 10% and 90% points. Its count includes its share of the bonds, so a formally empty shell has one too.", "Energies are from the Fermi level, and states are counted down to −17 eV. A shell may have gaps between its marks, so its centre is a mean and needn't be a level. Weight in a distant band can pull a mark far out, and the centre too.", "Densities of states are of both spins, and are converged to about 5%, except beside narrow peaks and in dips. Those at the Fermi level are averaged over about 0.1 eV, so beside a steep edge they take in its tail.", "The rest of the states lies in shells that aren't named, such as most elements' outer s, or in no orbital, as between the atoms. Most metals' empty p shells aren't projected on, so their neighbours' counts and shares take in part of that weight.", "These states are calculated without spin–orbit coupling, which would split Se 4p and Ta 5d."], "values": {"filled_shells": {"Ga 4s": {"electrons_per_atom": 1.6, "centre_eV": -4.86, "lower_mark_eV": -7.3, "upper_mark_eV": -1.5}, "Ga 4p": {"electrons_per_atom": 1.4, "centre_eV": null, "lower_mark_eV": null, "upper_mark_eV": -0.3}, "Ta 5d": {"electrons_per_atom": 4.0, "centre_eV": -2.82, "lower_mark_eV": null, "upper_mark_eV": -0.3}, "Se 4p": {"electrons_per_atom": 4.3, "centre_eV": -3.59, "lower_mark_eV": -5.8, "upper_mark_eV": -1.5}}, "states_at_the_fermi_level_per_eV_per_atom": 0.38, "mean_states_per_eV_per_atom_in_ranges_from_the_fermi_level": {"−1.5 to 0 eV": 0.45, "−0.3 to 0 eV": 0.55, "0 to 0.3 eV": 0.31, "0 to 1.5 eV": 0.21}, "shares_at_the_fermi_level_percent": {"Ta 5d": 49, "Ga 4p": 23, "Se 4p": 17, "Ga 4s": 6, "the rest": 5}, "states_at_the_fermi_level_per_eV_per_atom_of_its_element": {"Ga 4s": 0.092, "Ga 4p": 0.35, "Ta 5d": 0.75, "Se 4p": 0.13}}, "structure": {"cell": {"a": 3.41, "c": 9.047}, "sites": [["Ga", "1a", 0, 0, 0], ["Ta", "1d", "1/3", "2/3", 0.5], ["Se", "2g", 0, 0, 0.3154]], "relaxed_in": "r²SCAN", "starting_structure": "a calculated one from the Alexandria database"}, "ground_state": {"method": "r²SCAN", "program": "our DFT code", "energy_above_hull_meV_per_atom": 160, "magnetic_order": "none"}, "notes_on_the_results": {"notes": ["Part of Ga 4p lies far down, among the s bands, which pull its lower mark down to −9.6 eV, and can pull its centre too, which comes out at −2.97 eV, so neither is given as a value.", "Part of Ta 5d lies far down, among the s bands, which pull its lower mark down to −8.6 eV, so that isn't given as a value.", "Within 1.5 eV of the Fermi level the density of states, per eV and atom and averaged over about 0.1 eV, is highest (0.85) at −0.35 eV. It stays above half of that from −0.62 to −0.08 eV. Within 1.5 eV of the Fermi level it is lowest (0.12) at +0.90 eV."]}, "run_times": {"this_property": ["Our DFT code, r²SCAN single point with density of states (4 atoms, 576 k-points, 3,872-point k-mesh for the density of states): 25 s on 4 vCPUs (AMD EPYC)."]}}